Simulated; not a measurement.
{"formula": "La2Ni4Ga3", "space_group": "Cmce", "property": "relaxed structure and formation energy", "method": {"name": "r²SCAN", "program": "dft", "known_error": "On alloys and other crystals with few anions or none in our tests, it missed measured formation enthalpies by 0.05 eV per atom and volumes by 1.5% on average. Its competing phases and elements may have used any of our builds. Put on one zero, their energies agreed within 0.13 meV per atom in nine of ten, but about one magnetic run in fifty ended in another state."}, "notes": ["A learned potential took the relaxation's first steps, and DFT finished it. No distortion of lower symmetry was looked for, except any that an order of spins or orbitals brings, so the crystal may be unstable against one.", "The hull is built from a list of measured and predicted phases of these elements, in the same method. Most of those were relaxed by a learned potential and then loosely by DFT, which in a few left the potential's cell as it was.", "In our tests the cohesive energies of 22 transition metals missed by 0.4 eV per atom on average, and a compound carries its elements' errors in proportion.", "The states at the Fermi level are averaged over about 0.1 eV.", "A label such as Ni1 counts that element's sites, in the structure's order.", "The formation energy is relative to double hcp La, ferromagnetic fcc Ni and α-Ga.", "Our list of phases has no other structure of this formula, so none was compared."], "structure": {"cell": {"a": 5.624, "b": 15.547, "c": 6.882}, "sites": [["La", "8f", 0, 0.1064, 0.4228], ["Ni", "8e", 0.25, 0.4249, 0.25], ["Ni", "8f", 0, 0.1716, 0.0052], ["Ga", "4a", 0, 0, 0], ["Ga", "8e", 0.25, 0.2654, 0.25]], "relaxed_in": "r²SCAN", "before_relaxation": {"source": "a calculated one from the Alexandria database", "space_group": "Cmce", "cell": {"a": 5.691, "b": 15.644, "c": 6.921}, "sites": [["La", "8f", 0, 0.1066, 0.4208], ["Ni", "8e", 0.25, 0.4261, 0.25], ["Ni", "8f", 0, 0.1705, 0.0073], ["Ga", "4a", 0, 0, 0], ["Ga", "8e", 0.25, 0.2659, 0.25]]}}, "values": {"formation_energy_eV_per_atom": -0.47, "energy_above_hull_meV_per_atom": 78, "cohesive_energy_eV_per_atom": 4.36, "band_gap_eV": 0.0, "states_at_fermi_level_per_eV_per_atom": 0.71, "unenhanced_sommerfeld_coefficient_mJ_per_K2_per_mol_of_atoms": 1.67, "density_g_per_cm3": 7.97, "volume_Å3_per_atom": 16.72, "magnetic_order": "none", "dimensions_of_bonding": 3, "is_polar": false, "nearest_neighbours_Å": {"Ni–Ga": 2.45, "La–Ni": 2.7}, "neighbours": {"La": "8 Ni (2 at 2.70 and 6 at 3.03 to 3.50 Å, the nearest two 63° apart), 7 Ga at 3.08 to 3.35 Å and 3 La (1 at 3.48 and 2 at 3.68 Å)", "Ni1": "3 Ga (1 at 2.48 and 2 at 2.51 Å), 4 La (2 at 2.70 and 2 at 3.37 Å) and 4 Ni (2 at 2.70 and 2 at 2.81 Å)", "Ni2": "5 Ga (2 at 2.45, 2 at 2.63 and 1 at 2.67 Å), 2 Ni at 2.70 Å and 3 La (2 at 3.03 and 1 at 3.05 Å)", "Ga1": "6 Ni (4 at 2.51 and 2 at 2.67 Å) and 6 La (4 at 3.31 and 2 at 3.35 Å) [icosahedron]", "Ga2": "5 Ni (2 at 2.45, 1 at 2.48 and 2 at 2.63 Å), 2 Ga at 2.81 Å and 4 La (2 at 3.08 and 2 at 3.32 Å)"}, "lowest_mixture_of_other_formulas": [{"formula": "LaNiGa2", "space_group": "Cmmm", "share_of_atoms": 0.444, "formation_energy_eV_per_atom": -0.672, "structure_is_from": "the Materials Project"}, {"formula": "LaNi4Ga", "space_group": "Cmmm", "share_of_atoms": 0.444, "formation_energy_eV_per_atom": -0.408, "structure_is_by_analogy": true}, {"formula": "LaNiGa", "space_group": "P2_1/c", "share_of_atoms": 0.111, "formation_energy_eV_per_atom": -0.615, "structure_is_from": "the Materials Project"}], "energy_above_that_mixture_meV_per_atom": 78}, "notes_on_the_results": {"notes": ["No lower state came from starting with parallel or opposed spins."]}, "run_times": {"relaxation_and_ground_state": ["The learned potential PET-OMat, first guess at the structure, which DFT may not use (18 atoms): 7 s on 4 vCPUs (AMD EPYC).", "r²SCAN single point, 2 runs (18 atoms): 32 s (120 k-points, light settings) and 37 s (36 k-points, spin-polarised) on 4 vCPUs (Intel Xeon).", "r²SCAN single point, 10 runs: from 10 s (18 atoms, 192 k-points, light settings) to 99 s (36 atoms, 96 k-points, spin-polarised, light settings) on 16 vCPUs, summing to 5.3 min.", "r²SCAN relaxation (18 atoms, 144 k-points, 5 steps): 20 s on 16 vCPUs (Intel Xeon).", "r²SCAN single point with band energies (18 atoms, 160 k-points, bands at 152 k-points): 40 s on 16 vCPUs (Intel Xeon).", "Together these used 1.8 vCPU-hours."]}}